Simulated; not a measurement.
{"material": "amorphous Si₆₀Y₄₀ oxynitride with 14% N", "family": "silicate, aluminate and oxynitride glasses", "design": {"Al": 0, "Mg": 0, "Sr": 0, "La": 0, "Y": 40, "Sc": 0, "Ta": 0, "Ti": 0, "nitrogen": 14}, "nominal_atomic_percent": {"Si": 22.37, "Y": 14.91, "O": 53.94, "N": 8.78}, "method": "A learned potential (a NEP fitted to r²SCAN) cooled 16 melts of about 398 atoms from 3922 K at 7 K/ps in LAMMPS. Anions were kept from pairing in the melts, and any percentage of N in the name is of the anions. The densities and neighbours are the potential's, at 300 K, over the 16 that stayed amorphous. The mean coordination counts the anions around a cation, which lie within 2.1 Å of Si and 3 Å of Y, or 0.1 Å more for nitrogen. The neighbours are counted in the same way. The rest are means over small cells, which the potential quenched faster. r²SCAN in the DFT code relaxed the atoms without spin, in a cell whose volume the potential had set, and HSE06 was run on the result. A gap lies between a cell's highest filled and lowest empty levels at Γ, so tail and defect states count. The formation energy is from the elements' crystals and O₂ and N₂ molecules, with no correction. The quench is many orders of magnitude faster than any real melt's, and the glass has no hydrogen or pores, so a deposited film may be denser or lighter. This composition may crystallise, unmix or lose nitrogen when it is really melted.", "check_against_measurements": {"summary": "This method's density was compared with 56 measurements on bulk silicate, aluminate and oxynitride glasses, of which 23 were new after the potential's last refit. It was 4% low on average and 11% low at worst, in the only glass with Ta, and a change between two glasses was off by 3.7% (root mean square). Only one glass had Ti, and every one with nitrogen also had Mg, Sr, Sc, Y or La. The number density is the same quantity over the known mean mass, so it has the same errors. No deposited film was compared, and nor was any gap, formation energy or coordination number.", "properties": {"density": {"bar": "met", "least_change_taken_as_resolved": "8%"}, "number density": {"bar": "met", "least_change_taken_as_resolved": "8%"}}}, "density_g_per_cm3": {"mean": 3.631, "standard_error": 0.01}, "atoms_per_nm3": {"mean": 74.383, "standard_error": 0.178}, "mean_coordination": {"mean": 5.012, "standard_error": 0.012}, "formation_energy_ev_per_atom": {"mean": -2.978, "standard_error": 0.016}, "r2scan_gap_ev": {"mean": 3.863, "standard_error": 0.058}, "hse06_gap_ev": {"mean": 4.789, "standard_error": 0.073}, "each_glass_density_g_per_cm3": [3.613, 3.648, 3.718, 3.643, 3.582, 3.621, 3.588, 3.59, 3.659, 3.682, 3.575, 3.639, 3.643, 3.636, 3.605, 3.65], "neighbours": {"Si": {"O": {"number": 3.128, "distance_angstrom": 1.644}, "N": {"number": 0.879, "distance_angstrom": 1.71}}, "Y": {"O": {"number": 5.824, "distance_angstrom": 2.369}, "N": {"number": 0.697, "distance_angstrom": 2.494}}}, "small_cells": {"asked": 6, "relaxed": 6, "with_hse06": 6, "whose_relaxation_ended_early": 0, "with_crystalline_order": 0}, "run_times": ["a learned potential's quench at 7 K/ps in LAMMPS, 4 melts to a run, 4 runs (397 to 402 atoms): 3,592 to 3,657 s each on 4 vCPUs (AMD EPYC).", "a learned potential's quench of 6 small cells in LAMMPS (78 atoms): 221 s on 4 vCPUs (AMD EPYC).", "r²SCAN relaxation, 6 runs (78 to 83 atoms): 23 to 76 s each on 16 vCPUs (Intel Xeon).", "r²SCAN single point, 6 runs (78 to 83 atoms): 7 to 12 s each on 16 vCPUs (Intel Xeon).", "HSE06 single point, 6 runs (78 to 83 atoms): 23 to 34 s each on 16 vCPUs (Intel Xeon)."]}